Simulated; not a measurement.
{"formula": "CsSbSiS4", "space_group": "P2_1/m", "property": "spin–orbit splittings at the band edges", "method": {"name": "r²SCAN with spin–orbit coupling", "program": "dft", "known_error": "In our tests on 11 semiconductors with no atom heavier than tellurium, r²SCAN's split-off energies were typically 5% under the measured ones (in Carrier and Wei, arXiv:cond-mat/0403409), while its gaps are usually too narrow, and its spin splittings have had only one test against measurement (Sakano et al., arXiv:1205.3005)."}, "notes": ["The bands, and so the gap, were made self-consistent with spin–orbit coupling, with no atom moved.", "The crystal has an inversion, which with time reversal keeps every level twofold, so no band's spins are split.", "Coordinates of k are in the reciprocal axes of the conventional cell.", "The remaining notes are on the crystal's structure and ground state.", "The gap in r²SCAN+rVV10 is typically 20 to 30% too narrow, by our tests."], "values": {"r²SCAN_gap_without_the_coupling_eV": 2.08, "r²SCAN_gap_with_the_coupling_eV": 2.05, "valence_top_at": "near k = (0.5, 0.21, 0)", "conduction_bottom_at": "zone-boundary point k = (0.5, 0, −0.5)", "valence_spin_splitting_meV": 0, "valence_spin_splitting_coefficient_α_eV_Å": 0, "conduction_spin_splitting_meV": 0, "conduction_spin_splitting_coefficient_α_eV_Å": 0}, "structure": {"cell": {"a": 6.485, "b": 6.709, "c": 9.531, "beta": 110.78}, "sites": [["Cs", "2e", 0.2139, 0.25, 0.4416], ["Sb", "2e", 0.2766, 0.25, 1.0064], ["Si", "2e", 0.7249, 0.25, 0.8273], ["S", "2e", 0.9051, 0.25, 0.6879], ["S", "2e", 0.9261, 0.25, 0.0623], ["S", "4f", 0.4924, 0.4976, 0.2096]], "relaxed_in": "r²SCAN+rVV10", "starting_structure": "a calculated one from the Alexandria database"}, "ground_state": {"method": "r²SCAN+rVV10", "program": "dft", "energy_above_hull_meV_per_atom": 22, "magnetic_order": "none"}, "notes_on_the_results": {"notes": ["Without the coupling, neither edge is a threefold level that lies clear of the other bands, so no split-off energy is given.", "The remaining notes are on the crystal's structure and ground state.", "The crystal lies 22 meV per atom above another structure of this formula, one from our own calculations in space group P2_1."]}, "run_times": {"this_property": ["r²SCAN single point, 2 runs (14 atoms): 9 s (24 k-points) and 20 s (96 k-points) on 4 vCPUs (Intel Xeon).", "r²SCAN single point with band energies, 2 runs (14 atoms, 24 k-points): 12 s (bands at 57 k-points) and 15 s (bands at 85 k-points) on 16 vCPUs (Intel Xeon).", "r²SCAN+SOC single point with band energies (14 atoms, 24 k-points, with a search for the band edges over many further k-points): 34 s on 16 vCPUs (Intel Xeon).", "Together these used 18 vCPU-minutes."]}}